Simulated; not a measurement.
{"formula": "AgMg2WO6", "space_group": "P1", "property": "effective masses", "method": {"name": "r²SCAN without spin–orbit coupling or phonons, as the bare bands' conductivity masses, averaged over each edge's carriers at 300 K", "program": "The DFT code and BoltzTraP2 26.3.1", "known_error": "We have no test on magnets, whose masses depend strongly on the functional."}, "notes": ["A carrier's mass is the harmonic mean over directions.", "The distance to the next band is the least at one k-point, among the states within 0.1 eV of the edge.", "A density-of-states mass is that of one band with both spins which would hold as many carriers.", "The moments are held in their order, which a real crystal may have lost at 300 K. Another order, even of nearly the same energy, can halve or double a heavy mass.", "Coordinates of k are in the reciprocal axes of the conventional cell.", "The remaining notes are on the crystal's structure and ground state.", "r²SCAN can choose the wrong magnetic order, or give one to a crystal that really has none."], "caution": "Some of these results are doubtful; see the notes after them.", "structure": {"cell": {"a": 5.146, "b": 5.293, "c": 5.548, "alpha": 62.98, "beta": 89.65, "gamma": 61.29}, "sites": [["Ag", "1a", 0, 0, 0], ["Mg", "1a", 0.28, 0.4323, 0.8562], ["Mg", "1a", 0.782, 0.4368, 0.3603], ["W", "1a", 0.4881, 0.0266, 0.4669], ["O", "1a", 0.0888, 0.2411, 0.1747], ["O", "1a", 0.2143, 0.2119, 0.6518], ["O", "1a", 0.4325, 0.4494, 0.1929], ["O", "1a", 0.5269, 0.6122, 0.6206], ["O", "1a", 0.664, 0.9146, 0.1799], ["O", "1a", 0.8561, 0.905, 0.6653]], "relaxed_in": "r²SCAN", "starting_structure": "a calculated one from the Materials Project"}, "values": {"electron_mass_mₑ": 2.4, "electron_masses_by_direction_mₑ": {"at 13° from [101]": 1.3, "at 17° from [10−1]": 2.7, "at 8° from the normal to the ac plane": 9.3}, "electron_density_of_states_mass_mₑ": 2.4, "effective_density_of_conduction_states_at_300_K_per_cm3": 9.6e+19, "conduction_bottom_at": "zone-boundary point k = (0, 0.5, 0)", "distance_to_the_next_conduction_band_of_its_spin_eV": 2.56, "distance_to_the_conduction_bottom_of_the_other_spin_eV": 2.53, "hole_mass_mₑ": 2.1, "hole_masses_by_direction_mₑ": {"at 23° from the normal to the bc plane": 1.4, "at 7° from c": 2.4, "at 15° from [11−1]": 3.0}, "hole_density_of_states_mass_mₑ": 1.7, "effective_density_of_valence_states_at_300_K_per_cm3": 5.6e+19, "valence_top_at": "zone-boundary point k = (0, 0.5, 0)", "distance_to_the_next_valence_band_of_its_spin_eV": 0.38, "distance_to_the_valence_top_of_the_other_spin_eV": 0.05}, "ground_state": {"method": "r²SCAN", "program": "dft", "energy_above_hull_meV_per_atom": 96, "magnetic_order": "ferromagnetic"}, "notes_on_the_results": {"notes": ["The gap of these bands, 0.35 eV, is well under HSE06's, 1.37, so their edges may be other states than the real ones, or have other shapes.", "The remaining notes are on the crystal's structure and ground state.", "Learned potentials relaxed some other structures of this formula and put them higher, and DFT didn't calculate them, so one may still be lower.", "Without a U, the gap in r²SCAN of a compound with moments on an open d shell can be several times too narrow."]}, "run_times": {"this_property": ["r²SCAN single point with band energies, 5 runs (10 atoms, 384 k-points, spin-polarised): from 27 s (bands at 272 k-points) to 34 s (bands at 320 k-points) on 16 vCPUs (AMD EPYC), summing to 2.5 min.", "BoltzTraP2, band interpolation and Boltzmann transport (10 atoms, 4 bands, 754 irreducible k-points): 14 s on 4 vCPUs (AMD EPYC).", "Together these used 41 vCPU-minutes."]}}